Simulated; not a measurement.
{"formula": "SnSeS", "space_group": "P6_3mc", "property": "band gap", "method": {"name": "HSE06, without phonons or spin–orbit coupling, but for the values that name the coupling", "program": "dft", "known_error": "In our tests on 150 semiconductors to which it gave 1 to 4 eV, HSE06 missed the measured gap by 0.3 eV on average, and was up to about 1 eV too narrow in ionic ones."}, "notes": ["HSE06's band edges were sought on its k-mesh, at points where the ground state's bands lie at or near their edges, and where its own levels pointed to a narrower gap. So a place that symmetry doesn't fix is usually taken from those bands, and is only rough.", "The change that spin–orbit coupling makes to the gap is from HSE06 made self-consistent with it.", "In our tests on 16 gaps under 4 eV, HSE06 with the coupling was 0.2 eV narrower than measured on average, and it can be 1 eV narrower in an ionic crystal.", "Coordinates of k are in the reciprocal axes of the conventional cell."], "structure": {"cell": {"a": 3.745, "c": 12.155}, "sites": [["Sn", "2b", "1/3", "2/3", 0], ["Se", "2a", 0, 0, 0.131], ["S", "2b", "1/3", "2/3", 0.3809]], "relaxed_in": "r²SCAN+rVV10", "starting_structure": "a calculated one from the Open Quantum Materials Database"}, "values": {"band_gap_eV": 1.45, "gap_type": "indirect", "valence_top_at": "near k = (0.1, 0, 0)", "conduction_bottom_at": "M", "least_direct_gap_eV": 1.8, "least_direct_gap_at": "M", "band_gap_with_spin_orbit_eV": 1.32, "least_direct_gap_with_spin_orbit_eV": 1.78}, "measured": ["Measured on SnSSe (alloy, P-3m1): band gap 1.59 eV (nanostructure, diffuse reflectance)."], "ground_state": {"method": "r²SCAN+rVV10", "program": "dft", "energy_above_hull_meV_per_atom": 13, "band_gap_eV": 1.04, "band_gap_with_spin_orbit_eV": 0.92, "magnetic_order": "none"}, "notes_on_the_results": {"notes": ["The remaining notes are on the crystal's structure and ground state.", "The crystal's relaxation began in space group Cmc2_1 with 6 atoms in the primitive cell, and ended within 0.03 Å of the higher symmetry of space group P6_3mc.", "Another structure of this formula, one from OQMD in space group Pmn2_1, lies 8 meV per atom below the crystal."]}, "run_times": {"this_property": ["HSE06 single point with band energies, 2 runs (6 atoms): 14 s (50 k-points, bands at 2 k-points) and 24 s (147 k-points, bands at 6 k-points) on 16 vCPUs (AMD EPYC).", "HSE06+SOC single point with band energies (6 atoms, 50 k-points, bands at 2 k-points): 62 s on 16 vCPUs (AMD EPYC).", "Together these used 27 vCPU-minutes."]}}